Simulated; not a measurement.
{"material": "P6/mmm NbB₂(0001) on P6₃/mmc Ti₂AlC(0001)", "family": "joints between two conductors", "design": {"substrate": "Ti2AlC", "film": "NbB2", "fit": 1}, "method": "One abrupt interface between two stoichiometric slabs in vacuum, at 0 K, with the film strained to the substrate. Indices are on the axes of each space group's standard setting. Each crystal was relaxed beforehand in r²SCAN+rVV10 in VASP. The learned potential PET-MAD ranked its faces and endings, and with D3 chose the arrangement, and but for magnetic metals and some other magnets set the film's thinning and inner displacements and each slab's far face, which DFT holds as they are. r²SCAN+rVV10 in our DFT code (PAW, 480 eV, dipole correction) relaxed up to 6 Å on each side of the interface, and the same atoms of each slab alone, for up to three pairs of endings. The values are those of the pair with the highest work of separation less the cost of its two cuts, which is the potential's less what the bare slabs gain in DFT.", "check_against_measurements": {"summary": "The works were compared with published values for 30 pairs. The 6 pairs of solid elements, whose values rest on estimated surface energies, were 0.27 J/m² off (root mean square), but the 24 of a metal on a carbide, nitride or boride, mostly measured as liquid drops and then raised by 28% (the median by which the solid metals' calculated surface energies exceed their liquids' measured surface tensions), were 1.3 J/m² too high on average, and their differences hardly beat predicting none (1.15 against 1.26 J/m²). The work functions of 41 faces, nearly all of elements, were 0.31 eV off, and 0.11 eV too low on average. Works between other compounds, and the distance, are unchecked. About a fifth of the library was added after this comparison: most of its magnets, ordered alloys and semimetals, every crystal of over 24 atoms, and those with Pr, Nd or a noble gas.", "properties": {"work of separation": {"bar": "missed, with an error in a change of 1.18 J/m², against a bar of 0.45 and 1.44 for predicting no change", "least_change_taken_as_resolved": "1.45 J/m²"}, "contact potential": {"bar": "missed, with an error in a change of 0.41 eV, against a bar of 0.30 and 0.82 for predicting no change", "least_change_taken_as_resolved": "0.45 eV"}}}, "warnings": ["Nothing tests how far the two crystals would react in time, or whether this interface could be grown. Other faces, endings or oxygen contents can give very different values."], "substrate": {"formula": "Ti2AlC", "space_group": "P6_3/mmc", "lattice_lengths_A": [3.052, 3.052, 13.682], "face": "(0001)", "cells_in_the_ending": 1, "outer_planes_before_relaxing": "Ti, C at 1.1 Å, Ti at 2.3 Å", "on_the_relaxed_bare_face": "each element's outermost atom lies at a depth of 0.0 Å for Ti, 1.1 Å for C and 4.5 Å for Al", "bare_work_function_eV": 4.82}, "film": {"formula": "NbB2", "space_group": "P6/mmm", "lattice_lengths_A": [3.098, 3.098, 3.32], "face": "(0001)", "cells_in_the_ending": 1, "outer_planes_before_relaxing": "B₂, Nb at 1.7 Å", "on_the_relaxed_bare_face": "each element's outermost atom lies at a depth of 0.0 Å for B and 1.7 Å for Nb", "note": "The lattice lengths are the unstrained crystal's, and the bare levels the strained film's.", "bare_work_function_eV": 6.48}, "fit": "1 cell of NbB₂(0001) on 1 of Ti₂AlC(0001), with [2-1-10] along [11-20], in 8.1 Å² and 20 atoms; the film is strained by −1.5% and −1.5% in the plane and +1.6% along its normal", "values": {"work_of_separation_J_per_m2": 7.93, "shortest_distance_across_A": 2.36, "contact_potential_eV": 1.65}, "standard_errors": {}, "definitions": {"work_of_separation_J_per_m2": "The energy to part the interface into two relaxed slabs, with the film still strained.", "shortest_distance_across_A": "The shortest distance between an atom of the substrate and one of the film.", "contact_potential_eV": "The film's work function less the substrate's, on the bare faces that join."}, "search": ["the learned potential PET-MAD, with D3's dispersion, relaxed 32 placings of 4 pairs of endings, and has a work of separation of 8.10 J/m² for this one", "Ti₂AlC ends, before relaxing and in one cell of its face, in Ti, C at 1.1 Å, Ti at 2.3 Å", "NbB₂ ends, before relaxing and in one cell of its face, in B₂, Nb at 1.7 Å"], "other_endings": [], "bonding": "shortest distance across 2.36 Å (B–Ti, the film's atom first); contacts within 1.17 times their covalent radii and 0.7 Å of both atoms' shortest: B–Ti 74.4 per nm² at 2.36–2.38 Å", "structure": {"cell_A": [[3.052, 0.0, 0.0], [-1.526, 2.643, 0.0], [0.0, 0.0, 38.4]], "symbols": "Al Ti C Ti Al Ti C Ti Nb B B Nb B B Nb B B Nb B B", "substrate_atoms": 8, "positions_from_the_learned_potential_A": [[0.01, 1.76, 6.88], [1.53, 0.88, 9.11], [-1.52, 2.64, 10.27], [0.0, 1.76, 11.42], [1.53, 0.88, 13.67], [0.0, 1.76, 15.93], [1.53, 2.64, 17.01], [1.53, 0.88, 18.3], [1.53, 0.88, 31.52], [-1.52, 2.64, 30.01], [0.0, 1.76, 30.01], [1.53, 0.88, 28.27], [0.0, 0.0, 26.61], [0.0, 1.76, 26.61], [1.53, 0.88, 24.92], [-1.52, 2.64, 23.24], [0.0, 1.76, 23.24], [1.53, 0.88, 21.57], [1.53, 2.64, 19.88], [0.0, 1.76, 19.86]], "relaxed_positions_A": [[0.01, 1.76, 6.88], [1.53, 0.88, 9.11], [-1.52, 2.64, 10.27], [0.0, 1.76, 11.42], [1.53, 0.88, 13.67], [-0.0, 1.76, 15.94], [1.52, 2.65, 17.01], [1.52, 0.88, 18.3], [1.53, 0.88, 31.55], [-1.53, 2.64, 30.04], [-0.0, 1.76, 30.04], [1.53, 0.88, 28.3], [-0.0, 0.0, 26.63], [-0.0, 1.76, 26.63], [1.52, 0.88, 24.95], [-1.53, 2.65, 23.26], [-0.0, 1.76, 23.26], [1.53, 0.88, 21.6], [1.52, 2.65, 19.89], [-0.0, 1.76, 19.87]], "largest_force_eV_per_A": 0.073}, "run_times": ["structure search with the learned potential PET-MAD and D3 (20 atoms): 80 s on 16 vCPUs (AMD EPYC).", "r²SCAN+rVV10 relaxation of a slab in our DFT code, 3 runs (8 to 20 atoms): 35 to 50 s each on 16 vCPUs (Intel Xeon).", "r²SCAN+rVV10 single point of a slab in our DFT code, 3 runs (8 to 20 atoms): 6 to 30 s each on 16 vCPUs (AMD EPYC, Intel Xeon)."]}